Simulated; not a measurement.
{"formula": "UHfN2", "space_group": "R-3m", "property": "plasma frequency and Fermi velocity", "method": {"name": "r²SCAN", "program": "The DFT code and BoltzTraP2 26.3.1", "known_error": "In our tests on 28 metals, its plasma frequencies missed the measured ones by 13% in the median and were mostly too high, most of all in the magnets Fe and FeSn, at 1.7 and 2.6 times the measured."}, "notes": ["BoltzTraP2 interpolated the bands from 396 irreducible k-points. The sums over the Fermi surface are at 300 K, without spin–orbit coupling. The plasma frequency is Drude's, unscreened. All electrons are taken to have one mean free path λ, which isn't calculated. Correlations that make electrons heavier are left out.", "In reality an actinide's 5f bands are much changed by spin–orbit coupling and by correlation, which are left out, so these figures are only a rough guide wherever those bands reach the Fermi level.", "These are the figures of the magnetic order that is given, and can change much with that order.", "The remaining notes are on the crystal's structure and ground state.", "A partly filled 5f shell has several states in r²SCAN, and a calculation can end in one that is up to 0.1 eV per atom above the lowest, with another gap and another ranking of the magnetic orders. In our tests, r²SCAN's volumes for metals with moments on uranium ran from 4% too small to 7% too large. In our tests against measurement, r²SCAN bound U₂N₃ too strongly, by 0.12 to 0.15 eV per atom, though it had UN's formation energy right.", "DFT can miss strong correlation in the 5f bands of uranium, so the real states at the Fermi level may be quite different.", "r²SCAN can give a metal moments that are too large, or that the real one lacks, and can choose the wrong order."], "caution": "The crystal's structure or ground state is in some doubt; see the notes after the results.", "values": {"plasma_frequency_eV": 4.24, "rms_fermi_velocity_1e5_m_per_s": 5.31, "resistivity_times_mean_free_path_1e-16_ohm_m2": 15.7, "lowest_plasma_frequency_eV": 4.03, "highest_plasma_frequency_eV": 4.62, "resistivity_times_mean_free_path_along_best_axis_1e-16_ohm_m2": 13.5, "resistivity_times_mean_free_path_along_worst_axis_1e-16_ohm_m2": 17.1, "spin_polarisation_of_current_percent": -14}, "structure": {"cell": {"a": 3.246, "c": 17.198}, "sites": [["U", "3a", 0, 0, 0], ["Hf", "3b", 0, 0, 0.5], ["N", "6c", 0, 0, 0.2384]], "relaxed_in": "r²SCAN", "starting_structure": "a calculated one from the Materials Project"}, "ground_state": {"method": "r²SCAN", "program": "dft", "energy_above_hull_meV_per_atom": 0, "magnetic_order": "ferromagnetic", "kind_of_order_is_decided_in_this_method": false}, "notes_on_the_results": {"notes": ["The plasma frequency is 4.03 eV in the ab plane and 4.62 along c, with a root mean square of 4.24.", "The resistivity times λ is 17.1 × 10⁻¹⁶ Ω m² in the ab plane and 13.5 along c, with a harmonic mean of 15.7.", "The mean plasma frequency is 2.78 eV for the majority spin and 3.20 eV for the minority spin, which add in squares. In these sums the two spins have 0.17 and 0.15 states per eV and atom, with root-mean-square velocities of 4.74 and 5.90 × 10⁵ m/s. With one relaxation time, the current's spin polarisation is 14%, in favour of the minority spin.", "The remaining notes are on the crystal's structure and ground state.", "The ground state's moments on uranium are the spins alone, without the orbital moments that spin–orbit coupling brings. The real moments on uranium, and their order, may be quite different, and in many such metals they vanish.", "The magnetic order is undecided, since the lowest states are too close to rank with confidence.", "Spin–orbit coupling takes the ground state's density of states at the Fermi level from 0.33 to 0.40 per eV per atom."]}, "run_times": {"this_property": ["r²SCAN single point with band energies, 3 runs (4 atoms, 4,000 k-points, spin-polarised): from 11 s (bands at 144 k-points) to 18 s (bands at 320 k-points) on 16 vCPUs (Intel Xeon), summing to 47 s.", "BoltzTraP2, band interpolation and Boltzmann transport, 2 runs (4 atoms, 6 bands): 14 s (144 irreducible k-points) and 17 s (396 irreducible k-points) on 4 vCPUs (AMD EPYC).", "Together these used 15 vCPU-minutes."]}}